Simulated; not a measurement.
{"formula": "Cu2HfSe2S", "space_group": "C2/m", "property": "band gap", "method": {"name": "HSE06, without phonons or spin–orbit coupling, but for the values that name the coupling", "program": "dft", "known_error": "In our tests on nine compounds of Cu with an early transition metal, HSE06 was usually too wide, by 0.3 eV on average, and in two such oxides of Ag it was within 0.25."}, "notes": ["The change that spin–orbit coupling makes to the gap is from HSE06 made self-consistent with it.", "Coordinates of k are in the reciprocal axes of the conventional cell."], "values": {"band_gap_eV": 1.42, "gap_type": "indirect", "valence_top_at": "Γ", "conduction_bottom_at": "zone-boundary point k = (0, 0, 0.5)", "least_direct_gap_eV": 1.58, "least_direct_gap_at": "zone-boundary point k = (1, 0, 0)", "band_gap_with_spin_orbit_eV": 1.36, "least_direct_gap_with_spin_orbit_eV": 1.57}, "structure": {"cell": {"a": 18.798, "b": 3.821, "c": 6.794, "beta": 96.19}, "sites": [["Cu", "4i", 0.0409, 0, 0.167], ["Cu", "4i", 0.2911, 0, 0.5603], ["Hf", "4i", 0.3553, 0, 0.9532], ["Se", "4i", 0.2462, 0, 0.2152], ["Se", "4i", 0.4189, 0, 0.6376], ["S", "4i", 0.0852, 0, 0.8581]], "relaxed_in": "r²SCAN", "starting_structure": "a calculated one from the Open Quantum Materials Database"}, "ground_state": {"method": "r²SCAN", "program": "dft", "energy_above_hull_meV_per_atom": 5, "band_gap_eV": 0.82, "band_gap_with_spin_orbit_eV": 0.82, "magnetic_order": "none"}, "run_times": {"this_property": ["HSE06 single point with band energies, 2 runs (12 atoms): 23 s (25 k-points, bands at 2 k-points) and 51 s (80 k-points, bands at 3 k-points) on 16 vCPUs (AMD EPYC).", "HSE06+SOC single point with band energies (12 atoms, 25 k-points, bands at 2 k-points): 1.9 min on 32 vCPUs (AMD EPYC).", "Together these used 79 vCPU-minutes."]}}